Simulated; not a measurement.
{"formula": "ZnInGa5", "space_group": "P4/mmm", "property": "orbital make-up of the electronic states", "method": {"name": "r²SCAN, with Löwdin's projections of the states", "program": "our DFT code", "known_error": "In our tests on 61 crystals, our DFT code and VASP agreed within 0.05 eV on a centre and 1 point on a share nine times in ten, but another choice of orbitals often changes a share by 10 to 60% of itself, and typically moves a centre by 0.1 eV, or by 0.3 for an early metal's d and 0.7 for a metal's p."}, "notes": ["Our DFT code projects the states on free atoms' orbitals, made orthogonal by Löwdin's method, and our own script averages over energy, so counts and shares are approximate.", "A shell's centre is the mean energy of the middle 80% of its filled states, over all its element's atoms, and its marks are the means around their 10% and 90% points. Its count includes its share of the bonds, so a formally empty shell has one too.", "In our tests against measurement (in arXiv:1505.05245 and arXiv:2007.11150), r²SCAN put the d states of Zn and Cd 1.6 to 3.2 eV too high.", "Energies are from the Fermi level, and states are counted down to −17 eV. A shell may have gaps between its marks, so its centre is a mean and needn't be a level. Weight in a distant band can pull a mark far out, and the centre too.", "Densities of states are of both spins, and are converged to about 5%, except beside narrow peaks and in dips. Those at the Fermi level are averaged over about 0.1 eV, so beside a steep edge they take in its tail.", "The rest of the states lies in shells that aren't named, such as most elements' outer s, or in no orbital, as between the atoms. Most metals' empty p shells aren't projected on, so their neighbours' counts and shares take in part of that weight.", "These states are calculated without spin–orbit coupling, which would split In 5p."], "structure": {"cell": {"a": 4.103, "c": 7.987}, "sites": [["Zn", "1a", 0, 0, 0], ["In", "1b", 0, 0, 0.5], ["Ga", "1d", 0.5, 0.5, 0.5], ["Ga", "4i", 0, 0.5, 0.2083]], "relaxed_in": "r²SCAN", "starting_structure": "a calculated one from the Alexandria database"}, "values": {"filled_shells": {"Zn 3d": {"electrons_per_atom": 9.9, "centre_eV": -7.9, "lower_mark_eV": -8.1, "upper_mark_eV": -7.6}, "In 5s": {"electrons_per_atom": 1.1, "centre_eV": -4.88, "lower_mark_eV": -9.9, "upper_mark_eV": -1.0}, "In 5p": {"electrons_per_atom": 1.7, "centre_eV": -4.76, "lower_mark_eV": -9.5, "upper_mark_eV": -0.8}, "Ga 4s": {"electrons_per_atom": 1.3, "centre_eV": -5.45, "lower_mark_eV": -9.7, "upper_mark_eV": -1.3}, "Ga 4p": {"electrons_per_atom": 2.0, "centre_eV": -3.92, "lower_mark_eV": -8.8, "upper_mark_eV": -0.6}}, "states_at_the_fermi_level_per_eV_per_atom": 0.36, "mean_states_per_eV_per_atom_in_ranges_from_the_fermi_level": {"−1.5 to 0 eV": 0.37, "−0.3 to 0 eV": 0.36, "0 to 0.3 eV": 0.36, "0 to 1.5 eV": 0.38}, "shares_at_the_fermi_level_percent": {"Ga 4p": 61, "Ga 4s": 20, "In 5p": 8, "In 5s": 4, "Zn 3d": 1, "the rest": 6}, "states_at_the_fermi_level_per_eV_per_atom_of_its_element": {"Zn 3d": 0.014, "In 5s": 0.11, "In 5p": 0.2, "Ga 4s": 0.1, "Ga 4p": 0.31}}, "ground_state": {"method": "r²SCAN", "program": "our DFT code", "energy_above_hull_meV_per_atom": 134, "magnetic_order": "none"}, "notes_on_the_results": {"notes": ["Within 1.5 eV of the Fermi level the density of states, per eV and atom and averaged over about 0.1 eV, is highest (0.43) at +1.20 eV. Within 1.5 eV of the Fermi level it is lowest (0.33) at −0.80 eV."]}, "run_times": {"this_property": ["Our DFT code, r²SCAN single point with density of states (7 atoms, 405 k-points, 2,304-point k-mesh for the density of states): 25 s on 4 vCPUs (AMD EPYC)."]}}